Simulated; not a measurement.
{"step": "Ru(C6H6)(chd)* → Ru(cyclo[CH2CHCHCHCHCH])(C6H6)* + H*", "abbreviations": {"chd": "1,3-cyclohexadiene, C6H8", "C6H6": "benzene, C6H6"}, "face": "RuAl(110)", "about": "Part of a network of reactions for the thermal atomic layer deposition of RuAl on itself. The slab was cut from the crystal at rev-vdW-DF2's lattice (a = 2.993 Å), and is 6.3 Å thick, with its lowest 50% of atoms held and Al and Ru outermost. In rev-vdW-DF2 its surface energy is 42% above that of the lowest face that was tried, (100), at chemical potentials midway between those of the film's equilibria with its two neighbouring solids. In rev-vdW-DF2's tests of this slab with Cl, CO and an adatom, a finer k-mesh than the energies' moved an energy of adsorption by up to 0.007 eV (0.4%), a wider cell (where the site was the same) by 0.01 eV (0.6%), and more held layers by 0.05 eV (2.7%), where the percentages are of those energies' mean size. The clean slab has no moment in rev-vdW-DF2, but r²SCAN+rVV10 has a magnetic state that is 1 meV an atom lower, which isn't used.", "method": "Plane-wave PAW DFT in our DFT code. rev-vdW-DF2 made the structures and vibrations, from starts that learned potentials proposed, and r²SCAN+rVV10, optB88-vdW and RPBE are single points on those structures. optB88-vdW is close kin to rev-vdW-DF2, so their agreement shows little, and RPBE has no dispersion, so it binds large fragments too weakly. A star marks what is adsorbed. Each fragment is alone in its cell on a clean face, where a film that grows is crowded and rough. Energies are electronic, with no zero-point energy unless they say so. The slab is Al56Ru56, with its lowest 56 atoms held, in a cell of 1.77 nm² by 27.5 Å, with a dipole correction. Its k-mesh is 2×2 shifted for structures and 3×3 shifted for energies, which are extrapolated from a Gaussian smearing of 0.2 eV. Each energy had a search for lower electronic states. rev-vdW-DF2's also tested for a magnet, and the other methods have spin only where it found one. Wavenumbers are with the slab held still, so by the reduced mass the stretch of a bond to one of its atoms is too low, by up to about half where that atom is much the lighter. Reactants and products are each at their lowest found, and apart, from runs that aren't among those timed here. For a metal complex that any cycle doses, a whole silane, H2, O2, O3 and N2O, that is only among the forms in which it lands from the gas. Free molecules and solids were relaxed in rev-vdW-DF2 too, in cells and meshes of their own, and each method has one cutoff for them and the slab. Atoms count as bonded within 1.22 times the sum of their covalent radii plus 0.1 Å, and hollows of different stacking aren't told apart.", "search": "The learned potential PET-MAD began 18 scans and 40 guesses with the bonds half made, and refined the lowest, which it also tried at 24 other places. Another learned potential climbed from 32 copies of the lowest tops. DFT tried 4 of the lowest paths, and a lower one may exist. Moves between sites and conformers are taken to be faster than the step. One calculator jumped between all these structures, which is the likely cause of any warning on its trajectory's energy.", "known_errors": ["Against 15 barriers of small molecules on Ru, Rh, Ir and NiAl, derived from measurements (three are those of functionals that match molecular beams, one of them RPBE), the mean absolute error was 0.41 eV (46% of the mean size) in rev-vdW-DF2, 0.50 (55%) in r²SCAN+rVV10, 0.35 (39%) in optB88-vdW and 0.16 (18%) in RPBE. On average rev-vdW-DF2 put the 7 from the gas 0.56 eV (77%) too low, the 5 splittings on the surface 0.29 eV (31%) too low and the 3 recombinations 0.28 eV (22%) too high. In rev-vdW-DF2, 29 differences between them of over 0.2 eV (0.87 on average) were 58% off, and 86% had the right sign. So rev-vdW-DF2 missed our pass mark (0.2 eV and 25%, with differences under 50% off and 85% right in sign). RPBE met it. Trends between faces are barely tested. No measured case had a halogen, a precursor or a large ligand, or was on Mo or a silicide.", "In all 26 whole reactions that were checked against tabulated enthalpies (of metal halides, carbonyls and RuO₄), all four methods put the way from the gaseous precursor to the film too far uphill, by a mean 1.6 to 1.9 eV a molecule (47% to 57% of the mean size). Their spread doesn't show this error, and how it's shared among the steps is unknown.", "A random 162 steps were searched again on PET-MAD alone, about three times as hard and from another seed. In rev-vdW-DF2 its top was over 0.1 eV lower (about 14% of a typical barrier) in 24, and that much higher in 11. Only 10 of the lower ones were converged saddles that lead to the products, and those were at most 0.5 eV lower.", "As a test of the program alone, VASP made r²SCAN+rVV10 single points on the same structures for 1099 steps of smaller fragments without spin. Its barriers differed from our DFT code's by a mean 0.004 eV (0.6% of their mean size), and by at most 0.03."], "outcome": "The top is a saddle that was converged on DFT's forces, with a negative curvature along its mode. DFT relaxations from its two sides gave the structures before and after it. Those could stop at 0.05 eV/Å, so either may be a shelf and no true minimum.", "top_above_the_reactants_eV": {"rev-vdW-DF2": 0.62, "r²SCAN+rVV10": 0.54, "optB88-vdW": 0.59, "RPBE": 0.54, "range": "0.08 eV, 14% of their mean size (0.08 eV without RPBE)"}, "top_above_the_free_molecule_eV": {"rev-vdW-DF2": -0.5, "r²SCAN+rVV10": -0.73, "optB88-vdW": -0.5, "RPBE": 0.93, "range": "1.66 eV, 250% of their mean size (0.23 eV without RPBE)", "signs": "differ, but only by RPBE's"}, "reaction_energy_eV": {"rev-vdW-DF2": -1.98, "r²SCAN+rVV10": -2.37, "optB88-vdW": -1.71, "RPBE": -0.72, "range": "1.65 eV, 97% of their mean size (0.66 eV without RPBE)", "signs": "agree"}, "rates": {"about": "By transition-state theory, at kT/h over the highest in free energy of the top and the two sides, with no tunnelling, diffusion or count of equivalent paths. Where two fragments meet, a constant is per site, and is to be multiplied by both coverages. The adsorbate's atoms vibrate harmonically on a rigid slab, with imaginary modes and those under 50 cm⁻¹ raised to that, which understates the entropy of what is loosely bound.", "°C": [200, 300, 400], "forward": {"rev-vdW-DF2_zero_point_change_to_the_top_eV": -0.16, "rev-vdW-DF2_prefactor_over_the_top_at_300_°C_per_s": "2.7e+12", "log10_rate_constant_per_s": {"rev-vdW-DF2": [7.5, 8.4, 9.0], "r²SCAN+rVV10": [8.3, 9.0, 9.6], "optB88-vdW": [7.8, 8.7, 9.2], "RPBE": [8.3, 9.1, 9.6], "range": [0.8, 0.7, 0.6], "range_without_RPBE": [0.8, 0.6, 0.6]}}, "backward": {"rev-vdW-DF2_zero_point_change_to_the_top_eV": 0.08, "rev-vdW-DF2_prefactor_over_the_top_at_300_°C_per_s": "5.8e+14", "log10_rate_constant_per_s": {"rev-vdW-DF2": [-13.8, -8.7, -5.2], "r²SCAN+rVV10": [-17.2, -11.5, -7.6], "optB88-vdW": [-10.7, -6.2, -3.0], "RPBE": [0.4, 3.0, 4.8], "range": [17.6, 14.5, 12.4], "range_without_RPBE": [6.5, 5.3, 4.6]}}, "from_the_gas": {"about": "Of an ideal gas that is trapped at every collision, and then either leaves or takes this step, on 15 sites a nm².", "collisions_per_site_and_s_at_10_Pa": [5000.0, 4600.0, 4200.0], "log10_chance_per_collision": {"rev-vdW-DF2": [0.0, -0.1, -0.4], "r²SCAN+rVV10": [0.0, 0.0, 0.0], "optB88-vdW": [0.0, -0.1, -0.4], "RPBE": [-13.6, -12.1, -10.9], "range": [13.6, 12.1, 10.9], "range_without_RPBE": [0.0, 0.1, 0.4]}}}, "in_rev-vdW-DF2": {"apart": {"Ru(C6H6)(chd)*": "C to 1 Ru (×4)", "Ru(cyclo[CH2CHCHCHCHCH])(C6H6)*": "Ru to 2 Al and 2 Ru; C to 1 Ru (×6); C to 1 Al and 1 Ru", "H*": "H to 2 Ru"}, "along_the_path": {"before": {"eV_against_the_top_on_the_structures_mesh": -0.45, "parting_C11–H13_Å": 1.1, "bonded": "H to 1 Ru"}, "top": {"eV_against_the_top_on_the_structures_mesh": 0.0, "parting_C11–H13_Å": 1.65, "bonded": "C to 1 Ru; H to 1 Ru (×2)"}, "after": {"eV_against_the_top_on_the_structures_mesh": -0.11, "parting_C11–H13_Å": 2.19, "bonded": "C to 1 Ru; H to 1 Ru; H to 2 Al and 1 Ru"}}, "at_the_top": {"bonds_to_the_slab_Å": {"C11–Ru(s)": [2.27], "H12–Ru(s)": [1.98], "H13–Ru(s)": [1.68]}, "own_bonds_Å": {"Ru1–C2": 2.17, "Ru1–C4": 2.14, "C2–C4": 1.43, "Ru1–C6": 2.2, "C4–C6": 1.43, "C6–C8": 1.51, "C8–C11": 1.52, "C11–H12": 1.14, "Ru1–C14": 2.21, "C2–C14": 1.43, "C11–C14": 1.45, "Ru1–C16": 2.25, "Ru1–C18": 2.21, "C16–C18": 1.42, "Ru1–C20": 2.2, "C18–C20": 1.43, "Ru1–C22": 2.24, "C20–C22": 1.43, "Ru1–C24": 2.27, "C22–C24": 1.41, "Ru1–C26": 2.24, "C16–C26": 1.42, "C24–C26": 1.42}, "bader_charge_e": 0.04, "bader_charges_e": {"Ru1": 0.65, "C2": -0.1, "C4": -0.1, "C6": -0.11, "C8": 0.07, "C11": -0.1, "C14": -0.11, "C16": -0.06, "C18": -0.07, "C20": -0.08, "C22": -0.07, "C24": -0.08, "C26": -0.08}, "work_function_eV": {"clean": 4.91, "with_it": 3.63}, "d_band_centre_of_the_bonded_atoms_when_clean_eV": -0.83, "largest_move_of_a_slab_atom_Å": 0.17, "wavenumbers_cm-1": "701i 26 30 43 57 63 107 126 159 178 215 290 325 336 353 366 394 404 410 424 495 535 562 593 601 607 621 771 787 819 839 843 858 874 875 897 906 917 935 942 966 968 983 984 990 1000 1035 1043 1077 1102 1106 1123 1127 1174 1241 1266 1303 1322 1372 1382 1410 1410 1418 1420 1438 1475 1485 1744 2441 2866 2893 2927 2975 3033 3049 3075 3082 3090 3093 3097 3101", "structure_Å": "Ru1 0.00 0.00 4.45; C2 1.86 -1.12 4.49; H3 2.78 -0.71 4.92; C4 0.87 -1.76 5.30; H5 1.01 -1.85 6.38; C6 -0.32 -2.17 4.62; H7 -1.16 -2.50 5.23; C8 -0.20 -2.73 3.23; H9 -1.19 -2.91 2.78; H10 0.33 -3.71 3.21; C11 0.54 -1.69 2.40; H12 -0.16 -1.04 1.78; H13 1.40 -2.66 1.37; C14 1.52 -0.89 3.12; H15 2.14 -0.20 2.53; C16 0.38 2.13 5.05; H17 1.34 2.61 5.28; C18 -0.35 1.47 6.06; H19 0.03 1.43 7.09; C20 -1.58 0.82 5.75; H21 -2.13 0.28 6.52; C22 -2.07 0.84 4.41; H23 -3.00 0.31 4.16; C24 -1.34 1.49 3.40; H25 -1.70 1.48 2.36; C26 -0.09 2.11 3.71; H27 0.50 2.55 2.90; Ru(s) 0.60 -1.85 0.13"}}, "notes": ["Ru(C6H6)(chd)* is taken as it lands from the gas, with no full bond from its Ru to the slab. A form with one may be much lower, and may be the one in which it lands on another face.", "Whatever has over nine atoms other than H is in a wider cell than the rest. Each energy is taken against its own cell's clean slab.", "In RPBE the reactant lies above the free molecule at this structure, so that method's rates here mean little."], "doubts": ["Some of these results are doubtful; see the notes after them."], "notes_on_the_results": {"doubts": ["Ru(cyclo[CH2CHCHCHCHCH])(C6H6)* has a ring that lies on the slab, and holds its Ru by only one carbon, so it's well on the way to splitting."]}, "run_times": ["a search for a fragment's poses with the learned potential PET-MAD (139 atoms): 1,033 s on 16 vCPUs (AMD EPYC).", "a search for a step's saddles with the learned potential PET-MAD (139 atoms): 3,444 s on 16 vCPUs (AMD EPYC).", "rev-vdW-DF2 search for a saddle and its ends in our DFT code, with the learned potential PET-MAD choosing the steps, 2 runs (139 atoms): 2,273 to 3,675 s each on 16 vCPUs (AMD EPYC).", "rev-vdW-DF2 relaxation of a slab in our DFT code (112 atoms): 59 s on 16 vCPUs (Intel Xeon).", "rev-vdW-DF2 single point on a slab in our DFT code, with a search for lower electronic states, 3 runs (112 to 139 atoms): 66 to 1,006 s each on 16 vCPUs (AMD EPYC, Intel Xeon).", "r²SCAN+rVV10 single point on a slab in our DFT code, with a search for lower electronic states, 2 runs (112 to 139 atoms): 235 to 1,070 s each on 16 vCPUs (AMD EPYC, Intel Xeon).", "optB88-vdW single point on a slab in our DFT code, with a search for lower electronic states, 2 runs (112 to 139 atoms): 105 to 145 s each on 16 vCPUs (AMD EPYC, Intel Xeon).", "RPBE single point on a slab in our DFT code, with a search for lower electronic states, 2 runs (112 to 139 atoms): 84 to 387 s each on 16 vCPUs (Intel Xeon).", "searches for saddles and their ends with a learned potential, and not DFT (139 atoms): 21 s on one shared H100.", "rev-vdW-DF2 force constants of an adsorbate by finite differences in our DFT code, 5 runs (139 atoms): 774 to 2,074 s each on 16 vCPUs (AMD EPYC, Intel Xeon)."]}